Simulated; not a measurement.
{"formula": "ScMgTi2N", "space_group": "P4/mmm", "property": "relaxed structure and formation energy", "method": {"name": "r²SCAN", "program": "dft", "known_error": "On compounds other than oxides and halides in our tests, it missed measured formation enthalpies by 0.06 eV per atom and volumes by 1.6% on average. Its competing phases and elements may have used any of our builds. Put on one zero, their energies agreed within 0.13 meV per atom in nine of ten, but about one magnetic run in fifty ended in another state."}, "notes": ["A learned potential took the relaxation's first steps, and DFT finished it. No distortion of lower symmetry was looked for, except any that an order of spins or orbitals brings, so the crystal may be unstable against one.", "The hull is built from a list of measured and predicted phases of these elements, in the same method. Most of those were relaxed by a learned potential and then loosely by DFT, which in a few left the potential's cell as it was.", "In our tests the cohesive energies of 22 transition metals missed by 0.4 eV per atom on average, and a compound carries its elements' errors in proportion.", "The states at the Fermi level are averaged over about 0.1 eV.", "The formation energy is relative to hcp Sc (ferromagnetic in r²SCAN, unlike the real metal; the moments lower that metal by about 40 meV per Sc atom), hcp Mg, ω-Ti (lower in r²SCAN than its usual form) and N₂ molecules.", "Our list of phases has no other structure of this formula, so none was compared."], "caution": "Some of these results are doubtful; see the notes after them.", "structure": {"cell": {"a": 4.208, "c": 4.448}, "sites": [["Sc", "1a", 0, 0, 0], ["Mg", "1c", 0.5, 0.5, 0], ["Ti", "2e", 0, 0.5, 0.5], ["N", "1b", 0, 0, 0.5]], "relaxed_in": "r²SCAN", "before_relaxation": {"source": "a calculated one from the Alexandria database", "space_group": "P4/mmm", "cell": {"a": 4.223, "c": 4.456}, "sites": [["Sc", "1a", 0, 0, 0], ["Mg", "1c", 0.5, 0.5, 0], ["Ti", "2e", 0, 0.5, 0.5], ["N", "1b", 0, 0, 0.5]]}}, "values": {"formation_energy_eV_per_atom": -0.794, "energy_above_hull_meV_per_atom": 96, "cohesive_energy_eV_per_atom": 4.77, "band_gap_eV": 0.0, "states_at_fermi_level_per_eV_per_atom": 0.43, "unenhanced_sommerfeld_coefficient_mJ_per_K2_per_mol_of_atoms": 1.0, "density_g_per_cm3": 3.77, "volume_Å3_per_atom": 15.75, "magnetic_order": "antiferromagnetic", "kind_of_order_is_decided_in_this_method": true, "net_moment_μB_per_formula_unit": 0.0, "dimensions_of_bonding": 3, "is_polar": false, "nearest_neighbours_Å": {"Ti–N": 2.1, "Sc–N": 2.22, "Sc–Mg": 2.98}, "neighbours": {"Sc": "2 N at 2.22 Å (180° apart), 4 Mg at 2.98 Å and 8 Ti at 3.06 Å", "Mg": "4 Sc at 2.98 Å and 8 Ti at 3.06 Å [cuboctahedron]", "Ti": "2 N at 2.10 Å (180° apart), 4 Ti at 2.98 Å, 4 Sc at 3.06 Å and 4 Mg at 3.06 Å", "N": "4 Ti at 2.10 Å and 2 Sc at 2.22 Å [NTi₄Sc₂ octahedron]"}, "lowest_mixture_of_other_formulas": [{"formula": "Ti2N", "space_group": "P4_2/mnm", "share_of_atoms": 0.6, "formation_energy_eV_per_atom": -1.458, "structure_is_from": "the Materials Project"}, {"formula": "ScMg", "space_group": "Pm-3m", "share_of_atoms": 0.4, "formation_energy_eV_per_atom": -0.039, "structure_is_from": "the Materials Project"}], "energy_above_that_mixture_meV_per_atom": 96}, "notes_on_the_results": {"notes": ["Only some starts reach its moments, and DFT often gives such a metal moments that the real one lacks, so this one's may not be real."]}, "run_times": {"relaxation_and_ground_state": ["The learned potential PET-MAD, first guess at the structure, which DFT may not use (5 atoms): 13 s on 4 vCPUs (AMD EPYC).", "r²SCAN single point, 13 runs: from 4 s (5 atoms, 392 k-points, light settings) to 24 s (10 atoms, 200 k-points, spin-polarised, light settings) on 4 vCPUs, summing to 2.6 min.", "r²SCAN single point (10 atoms, 576 k-points, spin-polarised): 16 s on 16 vCPUs (Intel Xeon).", "r²SCAN relaxation, 2 runs (5 atoms, 490 k-points, spin-polarised, 5 steps): 12 to 13 s each on 4 vCPUs (AMD EPYC).", "r²SCAN relaxation (10 atoms, 576 k-points, spin-polarised, 4 steps): 29 s on 16 vCPUs (Intel Xeon).", "r²SCAN single point with band energies (10 atoms, 576 k-points, bands at 225 k-points, spin-polarised): 31 s on 16 vCPUs (Intel Xeon).", "Together these used 33 vCPU-minutes."]}}